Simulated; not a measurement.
{"formula": "Y6SnGe2Se3", "space_group": "C2/m", "property": "optical response and colour of a metal", "method": {"name": "r²SCAN+rVV10", "program": "dft", "known_error": "In our tests on 21 metals, its reflectance near 633 nm missed the measured one by 4 percentage points in the median, but by 19 to 28 in copper, TiN and AuAl₂, and in an earlier test by 38 in VN."}, "notes": ["The spectrum is that of independent particles, without local fields or spin–orbit coupling. The free electrons' damping isn't calculated, but taken as 0.1 eV. The transitions between bands are smeared by 0.1 eV, and their lifetimes, which would smooth peaks and dips, are left out.", "A reflectance is a flat surface's at normal incidence, and the colour is that of its mirror reflection in daylight. They and ε are means over polarisations. The film is free-standing and has that mean ε, and the sunlight is AM1.5G. The sphere is far smaller than the wavelength, and a value for a range is a mean over photon energy.", "The lowest plasmon is taken as the first energy at which ε₁ rises through zero with an ε₂ under 2, or under 5 if that zero is sharp. The strongest peak of energy loss can lie far higher. Over 8 eV ε₁ often grazes zero, so the plasmon can be many eV wide, and another zero could have counted. Its energy hasn't been tested against measurement."], "structure": {"cell": {"a": 18.194, "b": 4.141, "c": 8.372, "beta": 103.53}, "sites": [["Y", "4i", 0.1692, 0, 0.0967], ["Y", "4i", 0.1712, 0, 0.5755], ["Y", "4i", 0.496, 0, 0.742], ["Sn", "2a", 0, 0, 0], ["Ge", "4i", 0.3331, 0, 0.6654], ["Se", "2c", 0, 0, 0.5], ["Se", "4i", 0.3339, 0, 0.1676]], "relaxed_in": "r²SCAN+rVV10", "starting_structure": "a calculated one from the Alexandria database"}, "values": {"unscreened_plasma_energy_of_free_electrons_eV": 2.07, "least_unscreened_plasma_energy_over_polarisations_eV": 1.91, "polarisation_of_plasmon_and_onset": "in the direction in which the crystal conducts best", "lowest_plasmon_eV": 15.43, "interband_onset_eV": null, "reflectance_percent": {"450 nm": 34, "550 nm": 35, "633 nm": 36, "650 nm": 37}, "permittivity_at_633_nm": {"ε1": 4.8, "ε2": 9.7}, "interband_ε2": {"0.5 eV": 19, "0.75 eV": 13, "1 eV": 13, "1.25 eV": 14, "1.5 eV": 12, "2 eV": 9.4, "3 eV": 8.7, "5 eV": 7.2}, "colour_CIELAB": {"L*": 66, "a*": -1, "b*": 1, "C*": 2}, "sunlight_absorbed_by_an_opaque_piece_percent": 60, "daylight_through_a_10_nm_film_percent": 41, "width_of_hyperbolic_range_eV": 0.0, "absorption_of_a_small_sphere_in_water_um2_per_um3": {"400 to 700 nm": 16, "700 to 1350 nm": 6.9}, "mean_interband_ε2_from_800_to_2500_nm": 14}, "ground_state": {"method": "r²SCAN+rVV10", "program": "dft", "energy_above_hull_meV_per_atom": 46, "magnetic_order": "none"}, "notes_on_the_results": {"notes": ["The free electrons' plasma energy is 2.07 eV (2.3 at 37° from a, 2.0 along b and 1.9 at 24° from c). The plasmon is given for light polarised in the direction in which the crystal conducts best. That polarisation's ε₁ first rises through zero at 0.46 eV, but with an ε₂ of 25 that is too damped to count as a plasmon. The lowest zero that is sharp, or has little loss, is the plasmon at 15.43 eV.", "For light polarised in the direction in which the crystal conducts best, the ε₂ of the transitions between bands is already over 1 at 0.3 eV, the lowest energy that is looked at, so no onset is given. A clear window, in which it stays under 1 just above the plasmon, is looked for only where the plasmon lies under 5 eV.", "At 633 nm, depending on the polarisation, the reflectance runs from 34 to 39%, a contrast of 5 points.", "The absorption of a small sphere of it in water has no strong, clear peak between 0.5 and 5 eV, but rises to 50 μm² per μm³ by 5 eV. The sphere's plasmon needs ε₁ near −3.5 and a small ε₂.", "From 5.87 eV to 7.06 eV, ε₁ is negative for one polarisation and positive for another, and that is the widest of several such stretches. But to count as hyperbolic it has to be larger in size than ε₂ in both, and no such range is 0.05 eV wide. Within that stretch it comes nearest at 6.57 eV, where ε is −1.4 + 7.4i at 49° from a and 1.3 + 6.8i at 36° from c."]}, "run_times": {"this_property": ["r²SCAN+rVV10 single point with independent-particle optics (12 atoms, 240 k-points, 120-point k-mesh for the optics, 194 bands, k·p interpolation between the k-points): 61 s on 16 vCPUs (AMD EPYC)."]}}